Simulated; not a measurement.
{"formula": "Y8AuSe4S3", "space_group": "R-3m", "property": "electric field gradients and quadrupole couplings", "method": {"name": "r²SCAN", "program": "dft", "known_error": "In our tests on 74 crystals, 83 quadrupole couplings of various elements lay typically 10% from the measured ones, and within 25% four times in five, though small ones can be far off."}, "notes": ["Spin–orbit coupling is left out, which can move the gradients at and beside Au. In our tests it moved some heavy elements' by next to nothing, and Bi's in Bi₂Se₃ by over half."], "caution": "Some of these results are doubtful; see the notes after them.", "structure": {"cell": {"a": 8.045, "c": 19.926}, "sites": [["Y", "6c", 0, 0, 0.2571], ["Y", "18h", 0.1654, 0.8346, 0.5881], ["Au", "3a", 0, 0, 0], ["Se", "3b", 0, 0, 0.5], ["Se", "9d", 0.5, 0, 0.5], ["S", "9e", 0.5, 0, 0]], "relaxed_in": "r²SCAN", "starting_structure": "a calculated one from the Alexandria database"}, "values": {"sites": null}, "ground_state": {"method": "r²SCAN", "program": "dft", "energy_above_hull_meV_per_atom": 14, "magnetic_order": "none"}, "notes_on_the_results": {"notes": ["The gradients are for atoms at rest. Vzz is the tensor's principal value of largest size, in 10²¹ V/m², and η its asymmetry. C_Q is the size of eQVzz/h, for ¹⁹⁷Au, which has spin 3/2 and Q = +547 mb (Stone, IAEA, INDC(NDS)-0833, 2021). A site's number counts its element's sites in the structure's order. None is given as a value, since a gradient at Au didn't settle.", "The gradient at Au didn't settle, since its Vzz of about +4.83 changes by 2.31 on a coarser mesh of k-points.", "Vzz at other sites: Y1 −0.40, Y2 −4.44, Se1 +2.15, Se2 −3.35, S −1.60.", "At another element's site that isn't called unsure, a coarser mesh of k-points may change the gradient by up to a quarter, or by 0.04 × 10²¹ V/m² where it is small."]}, "run_times": {"this_property": ["r²SCAN single point with electric field gradients (16 atoms, 8×8×8 k-mesh, 800 eV cutoff): 48 s on 16 vCPUs (AMD EPYC).", "r²SCAN single point with electric field gradients (16 atoms, 6×6×6 k-mesh, 800 eV cutoff): 57 s on 4 vCPUs (AMD EPYC).", "Together these used 17 vCPU-minutes."]}}